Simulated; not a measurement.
{"formula": "Ag2ZnZr2F14", "space_group": "C2/m", "property": "surface energy and band edges", "of": {"face": "(1 1 2)", "terminations": ["F, with F at 0.67 Å and F at 1.24 Å beneath it as cut", "F, with F at 0.42 Å, F at 0.67 Å and F at 1.25 Å beneath it as cut"]}, "method": {"name": "r²SCAN on a slab", "program": "dft"}, "notes": ["The cut isn't flat, but goes round some atoms.", "The cut breaks 2.5 Ag–F (2.13 Å), 2.5 Zn–F (2.01 Å) and 1.3 Zr–F (2.10 Å) bonds per nm², besides 7.6 Ag–F (2.67 to 2.77 Å) contacts, for the two new faces together.", "The slab's two sides differ, so its energy and stress are their means, and any pair of numbers is in the order of the terminations.", "The slab is bare and stoichiometric. A learned potential (PET-OMat) chose its cut.", "The remaining notes are on the crystal's structure and ground state.", "r²SCAN can choose the wrong magnetic order, or give one to a crystal that really has none."], "caution": "Some of these results are doubtful; see the notes after them.", "values": {"mean_surface_energy_J_per_m2": null, "ionisation_energy_eV": null, "electron_affinity_eV": null}, "structure": {"cell": {"a": 9.021, "b": 6.643, "c": 9.157, "beta": 91}, "sites": [["Ag", "4i", 0.1915, 0, 0.3881], ["Zn", "2a", 0, 0, 0], ["Zr", "4i", 0.392, 0, 0.7946], ["F", "2b", 0, 0.5, 0], ["F", "2c", 0, 0, 0.5], ["F", "4i", 0.1926, 0, 0.8866], ["F", "4i", 0.4011, 0, 0.2871], ["F", "8j", 0.0847, 0.202, 0.1428], ["F", "8j", 0.1835, 0.32, 0.3796]], "relaxed_in": "r²SCAN", "starting_structure": "a calculated one from the Materials Project", "slab": {"atoms": 114, "thickness_A": 20.8, "surface_cell": {"a": 5.6, "b": 14.32, "gamma": 98.6}}}, "ground_state": {"method": "r²SCAN", "program": "dft", "energy_above_hull_meV_per_atom": 7, "magnetic_order": "antiferromagnetic"}, "notes_on_the_results": {"notes": ["As cut, the slab has an electric field inside, from a polar cut or from charge that passes between its sides, and it wasn't relaxed. Another termination of this face needn't have one. Such a field tilts a slab's levels, and makes its energy depend on its thickness. So its figures are unreliable, and none is given as a value.", "The remaining notes are on the crystal's structure and ground state.", "Without a U, the gap in r²SCAN of a compound with moments on an open d shell can be several times too narrow."], "on_the_method": {"known_error": "None applies, since it gives no value."}}, "run_times": {"this_property": ["The learned potential PET-OMat, first guess at the structure, which DFT may not use (38 atoms): 11 s on 4 vCPUs (AMD EPYC).", "The learned potential PET-OMat, screening and relaxations of candidate slabs, 6 runs: from 11 s (at most 96 atoms) to 10 min (at most 200 atoms, 9 faces) on 16 vCPUs, summing to 23 min.", "r²SCAN relaxation in a fixed cell, 9 runs (spin-polarised, cell with vacuum): from 2.0 min (76 atoms, 6 k-points, 10 steps) to 10 min (114 atoms, 28 k-points, 8 steps) on 16 vCPUs (AMD EPYC), summing to 53 min.", "r²SCAN relaxation in a fixed cell (114 atoms, 28 k-points, spin-polarised, cell with vacuum, 7 steps): 11 min on 32 vCPUs (AMD EPYC).", "r²SCAN single point, 17 runs (spin-polarised): from 24 s (38 atoms, 24 k-points) to 9.6 min (190 atoms, 12 k-points, cell with vacuum) on 16 vCPUs (AMD EPYC), summing to 59 min.", "r²SCAN single point, 6 runs (spin-polarised, cell with vacuum): from 5.2 min (114 atoms, 50 k-points) to 11 min (114 atoms, 40 k-points) on 32 vCPUs (AMD EPYC), summing to 53 min.", "r²SCAN single point with band energies, 3 runs (spin-polarised): from 17 s (38 atoms, 16 k-points, bands at 1 k-point) to 15 min (190 atoms, 12 k-points, bands at 14 k-points, cell with vacuum) on 16 vCPUs (AMD EPYC), summing to 27 min.", "r²SCAN single point with band energies (114 atoms, 50 k-points, bands at 22 k-points, spin-polarised, cell with vacuum): 6.1 min on 32 vCPUs (AMD EPYC).", "HSE06 single point with band energies (38 atoms, 16 k-points, bands at 3 k-points, spin-polarised): 96 s on 32 vCPUs (AMD EPYC).", "HSE06 single point, 3 runs (spin-polarised, cell with vacuum): from 2.8 h (114 atoms, 4 k-points) to 5.6 h (76 atoms, 8 k-points) on 32 vCPUs, summing to 14 h.", "HSE06 single point, with its SCF unconverged, 2 runs (76 atoms, 8 k-points, spin-polarised, cell with vacuum): 16 to 20 min each on 32 vCPUs (AMD EPYC).", "HSE06 single point, unfinished (76 atoms, 8 k-points, spin-polarised, cell with vacuum): 20 h on 32 vCPUs (AMD EPYC).", "r²SCAN single point, 6 runs (spin-polarised): from 26 s (38 atoms, 24 k-points) to 11 min (190 atoms, 9 k-points, cell with vacuum) on 16 vCPUs (AMD EPYC), summing to 27 min.", "r²SCAN relaxation in a fixed cell, 2 runs (spin-polarised, cell with vacuum): 4.1 min (114 atoms, 4 k-points, 9 steps) and 29 min (190 atoms, 6 k-points, 12 steps) on 16 vCPUs (AMD EPYC).", "r²SCAN single point with band energies (190 atoms, 9 k-points, bands at 14 k-points, spin-polarised, cell with vacuum): 15 min on 16 vCPUs (AMD EPYC).", "Together these used 1203 vCPU-hours.", "These runs were for 8 cuts of its faces together."]}}